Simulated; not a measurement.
{"material": "amorphous Ge₄₅Te₅₅", "family": "selector and phase-change alloys", "design": {"base": "Ge", "second": "Te", "second_percent": 55, "third": null, "third_percent": 0, "fourth": null, "fourth_percent": 0}, "nominal_atomic_percent": {"Ge": 45.0, "Te": 55.0}, "method": "One cell of this glass, which learned potentials quenched from the melt and DFT then relaxed. One cell's values scatter about the glass's. The melts were cooled under a load, which was chosen to bring six trial glasses near their measured densities. So fast a quench leaves more disorder than a real glass has, and the composition may really crystallise or unmix. The cells were relaxed in r²SCAN+rVV10 at one k-point, without spin, first by VASP and then more tightly by our DFT code, which moved this cell's atoms by up to 0.05 Å. The density, the neighbours, the spectrum and HSE06's levels are our DFT code's, of the cells as it left them. The moduli, the formation energy and any dielectric constant are VASP's, of the cells as VASP had left them. A cell counts as relaxed if no force is over 0.15 eV/Å. A learned potential proposes how the ions follow a strain or a field, and directions in which it slides are pinned. That can leave one cell's modulus a fifth too high. The moduli are Voigt's averages, an upper bound. Neighbours are counted within 0.4 Å of the sum of their covalent radii but not across four-membered rings, and their means are over the atoms. The mean bond length averages each kind of bond's median. The formation energy is from the elements' crystals and molecules, whose runs had their own cutoff and k-meshes, with no correction. The electrons' responses are plain r²SCAN's. The spectrum is our DFT code's, of independent electrons on a 2×2×2 mesh, with the empty bands raised by HSE06's shift. Tauc's line is fitted where α is 100,000 to 400,000 per cm. The index is at 1550 nm, from that spectrum alone. The index leaves out the defects' absorption, below the Tauc gap or under 0.25 eV in r²SCAN. A nearly gapless cell's index can be a fifth from the others'. In plain r²SCAN this cell's gap is 0.25 eV at Γ, but 0.02 eV on the spectrum's mesh, so a gap at Γ overstates its band gap.", "check_against_measurements": {"summary": "Against measurements on chalcogenide films and glasses, this method's mean error, and its root-mean-square error in a change, were: density 3% low and 4% (32 cases, and 1 with no value); Young's modulus 14% low and 20% (32 cases); index 7% high and 11% (18 cases); dielectric constant κ 4% high and 24% (8 cases, and 2 with no value); Tauc gap 22% low and 29% (27 cases). Over amorphous materials of all sorts, they were 1% high and 2% for 50 bond lengths, and 1% high and 13% for 53 coordination numbers. Between like materials the Tauc gap did no better than predicting no change. There were too few cases to judge dielectric constant κ. No formation energy or thermal conductivity was compared. The check didn't have our DFT code's relaxation, spectra and levels, so the errors with those are untested.", "properties": {"density": {"bar": "met", "least_change_taken_as_resolved": "10%"}, "Young's modulus": {"bar": "missed, with an error in a change of 20%, against a bar of 13% and 44% for predicting no change", "least_change_taken_as_resolved": "22%"}, "refractive index": {"bar": "missed, with an error in a change of 11%, against a bar of 3.5% and 22% for predicting no change", "least_change_taken_as_resolved": "13%"}, "mean bond length": {"bar": "missed, with an error in a change of 2.7% among films, against a bar of 2% and 22% for predicting no change", "least_change_taken_as_resolved": "4%"}, "mean coordination number": {"bar": "missed, with an error in a change of 13% (15% among films), against a bar of 10% and 69% for predicting no change", "least_change_taken_as_resolved": "17%"}}, "failed": {"Tauc gap, between like materials": "an error in a change of 29%, against a bar of 9% and 24% for predicting no change"}}, "atoms_in_the_cell": {"Ge": 45, "Te": 55}, "density_g_per_cm3": 5.602, "youngs_modulus_gpa": null, "mean_coordination": 2.9, "mean_bond_length_angstrom": 2.732, "formation_energy_ev_per_atom": 0.057, "refractive_index": 4.646, "bulk_modulus_gpa": null, "shear_modulus_gpa": null, "hse06_gap_between_levels_at_gamma_ev": 0.353, "failures": ["It gave no response to a field. As VASP had left it, its gap in r²SCAN is under 0.25 eV, which is too narrow for a finite field."], "structure_from_the_learned_potential": {"cubic_cell_side_angstrom": 14.404, "positions_angstrom": {"Ge": [[5.378, 9.459, 12.581], [8.803, 4.459, 4.662], [11.618, 6.484, 6.322], [14.305, 1.163, 13.619], [13.307, 11.189, 7.451], [1.499, 4.184, 5.391], [0.638, 7.647, 6.613], [5.297, 9.279, 5.003], [4.199, 7.126, 1.933], [2.445, 12.007, 13.87], [10.135, 10.86, 9.414], [10.209, 9.084, 1.815], [12.667, 0.871, 8.731], [6.473, 13.637, 11.01], [10.75, 0.469, 3.321], [11.37, 6.135, 13.654], [3.126, 6.412, 12.943], [8.33, 12.411, 2.253], [4.338, 3.63, 0.116], [1.48, 9.151, 1.169], [3.552, 13.758, 0.98], [8.951, 3.288, 0.639], [3.454, 10.56, 3.853], [7.977, 5.356, 12.128], [13.918, 12.309, 11.457], [11.04, 3.1, 11.329], [6.73, 2.648, 9.175], [6.268, 5.057, 4.93], [3.893, 2.074, 3.652], [10.023, 1.526, 6.776], [9.172, 10.166, 12.87], [11.867, 12.911, 0.324], [5.582, 2.061, 13.006], [5.67, 14.058, 6.269], [1.14, 7.048, 14.273], [13.806, 4.331, 7.97], [2.775, 1.685, 7.677], [5.883, 11.027, 8.302], [8.017, 9.636, 9.051], [2.203, 11.366, 5.915], [12.321, 5.796, 2.398], [0.088, 3.897, 13.289], [6.55, 6.313, 7.226], [9.676, 9.987, 5.49], [6.78, 0.325, 2.4]], "Te": [[2.1, 4.646, 7.89], [11.449, 9.282, 13.76], [9.306, 12.354, 11.461], [13.325, 6.875, 8.65], [3.521, 4.875, 3.923], [7.587, 10.399, 0.488], [4.723, 11.596, 10.916], [13.676, 0.119, 1.61], [10.567, 12.061, 7.116], [9.515, 4.051, 7.194], [7.263, 13.441, 8.416], [12.536, 1.234, 6.146], [10.504, 3.176, 3.074], [4.044, 9.701, 0.76], [0.742, 4.947, 1.349], [12.779, 8.864, 5.513], [0.363, 11.559, 1.119], [5.995, 5.266, 9.592], [10.118, 0.683, 9.276], [1.976, 8.299, 3.64], [8.866, 7.692, 7.52], [13.337, 4.844, 4.832], [1.763, 14.119, 12.338], [11.683, 3.288, 13.981], [14.356, 12.356, 5.127], [7.118, 11.082, 5.446], [6.329, 3.053, 2.131], [13.915, 6.619, 12.311], [7.846, 8.415, 11.384], [1.522, 1.552, 5.217], [9.601, 0.008, 0.844], [3.324, 8.201, 11.042], [8.508, 0.351, 4.952], [13.668, 2.841, 10.273], [3.443, 13.102, 7.529], [10.531, 5.772, 11.01], [2.63, 4.067, 12.014], [5.262, 2.36, 6.712], [12.399, 10.008, 10.274], [10.017, 6.703, 3.956], [8.741, 6.006, 0.407], [6.473, 7.475, 3.44], [8.07, 2.554, 12.27], [12.885, 8.464, 2.615], [5.92, 14.071, 14.162], [1.493, 9.851, 7.978], [4.545, 13.558, 3.49], [4.678, 1.398, 10.581], [1.268, 9.88, 11.993], [5.559, 6.282, 13.889], [10.698, 11.449, 3.157], [12.251, 14.316, 12.342], [14.363, 13.301, 8.97], [2.554, 1.792, 1.234], [4.639, 8.116, 7.264]]}}, "structure_relaxed_by_dft": {"cubic_cell_side_angstrom": 14.501, "positions_angstrom": {"Ge": [[5.388, 9.634, 12.66], [8.601, 4.082, 4.666], [11.667, 5.601, 6.042], [14.442, 1.232, 13.592], [13.425, 11.244, 7.451], [1.358, 4.437, 5.748], [0.855, 7.507, 6.586], [5.501, 9.411, 5.061], [4.173, 7.228, 1.951], [2.52, 12.26, 14.145], [10.136, 10.881, 9.426], [10.298, 9.002, 1.989], [12.744, 0.86, 8.855], [6.44, 13.725, 11.066], [10.951, 0.318, 3.388], [11.518, 6.125, 13.656], [3.31, 6.46, 12.969], [8.393, 12.432, 2.367], [4.503, 3.724, 0.252], [1.613, 9.348, 1.346], [3.442, 14.062, 1.136], [9.06, 3.351, 0.491], [3.586, 10.56, 3.933], [8.087, 5.5, 12.1], [13.913, 12.22, 11.512], [11.011, 3.232, 11.258], [6.712, 2.638, 9.206], [6.193, 5.243, 5.032], [3.858, 2.286, 3.753], [10.095, 1.39, 6.854], [9.205, 10.287, 13.047], [11.992, 13.102, 0.319], [5.598, 2.091, 13.137], [5.591, 14.134, 6.322], [1.455, 7.343, 14.355], [14.098, 4.474, 7.999], [2.739, 1.796, 7.811], [5.966, 11.074, 8.326], [7.987, 9.647, 9.129], [2.167, 11.625, 5.832], [12.634, 5.895, 1.764], [0.066, 3.879, 13.117], [6.479, 6.425, 7.337], [9.811, 9.98, 5.499], [6.751, 0.323, 2.417]], "Te": [[2.341, 4.644, 8.266], [11.407, 9.398, 14.025], [9.387, 12.384, 11.492], [13.633, 7.057, 8.705], [3.583, 5.026, 4.232], [7.576, 10.597, 0.494], [4.726, 11.613, 10.863], [13.808, 0.31, 1.497], [10.71, 12.069, 7.116], [9.197, 3.782, 7.279], [7.266, 13.552, 8.465], [12.664, 1.384, 6.286], [10.673, 3.046, 3.024], [4.211, 9.959, 1.217], [0.701, 5.205, 1.147], [12.831, 8.135, 5.787], [0.378, 11.648, 1.152], [5.981, 5.263, 9.657], [10.163, 0.49, 9.318], [1.994, 8.359, 3.769], [8.809, 7.68, 7.63], [13.06, 4.285, 3.985], [1.777, 14.184, 12.465], [11.687, 3.338, 13.931], [14.291, 12.204, 5.018], [7.326, 11.191, 5.549], [6.394, 3.102, 2.178], [14.294, 7.776, 12.402], [7.736, 8.565, 11.563], [1.546, 1.748, 5.354], [9.63, 14.482, 0.986], [3.69, 8.115, 10.971], [8.664, 0.277, 4.958], [13.652, 2.993, 10.303], [3.349, 13.277, 7.554], [10.632, 5.905, 10.969], [2.649, 4.133, 12.092], [5.246, 2.347, 6.848], [12.377, 10.03, 10.318], [9.736, 6.458, 4.392], [9.049, 6.088, 0.279], [6.47, 7.529, 3.447], [8.114, 2.575, 12.419], [12.947, 8.388, 2.788], [5.817, 14.207, 14.35], [1.568, 9.896, 7.764], [4.424, 13.652, 3.552], [4.672, 1.398, 10.753], [1.504, 9.877, 11.759], [5.664, 6.416, 14.088], [10.778, 11.438, 3.232], [12.373, 14.424, 12.409], [14.438, 13.322, 9.048], [2.542, 2.036, 1.336], [4.621, 8.309, 7.283]]}}, "structure_as_vasp_had_left_it": {"cubic_cell_side_angstrom": 14.515, "positions_angstrom": {"Ge": [[5.396, 9.635, 12.684], [8.638, 4.119, 4.695], [11.697, 5.609, 6.059], [14.441, 1.232, 13.612], [13.444, 11.244, 7.478], [1.356, 4.414, 5.745], [0.893, 7.506, 6.595], [5.521, 9.415, 5.057], [4.179, 7.237, 1.933], [2.51, 12.263, 14.156], [10.144, 10.898, 9.441], [10.318, 9.022, 1.993], [12.754, 0.859, 8.862], [6.44, 13.742, 11.077], [10.949, 0.332, 3.387], [11.534, 6.146, 13.677], [3.311, 6.463, 12.977], [8.4, 12.444, 2.389], [4.472, 3.738, 0.255], [1.598, 9.359, 1.351], [3.439, 14.065, 1.134], [9.054, 3.366, 0.483], [3.596, 10.566, 3.939], [8.099, 5.533, 12.101], [13.938, 12.242, 11.534], [11.002, 3.25, 11.263], [6.719, 2.641, 9.216], [6.199, 5.226, 5.008], [3.861, 2.276, 3.757], [10.107, 1.384, 6.859], [9.215, 10.304, 13.07], [11.982, 13.103, 0.32], [5.588, 2.101, 13.158], [5.601, 14.137, 6.317], [1.455, 7.35, 14.371], [14.111, 4.47, 8.005], [2.757, 1.785, 7.818], [5.962, 11.084, 8.341], [7.996, 9.66, 9.135], [2.175, 11.624, 5.841], [12.643, 5.906, 1.77], [0.054, 3.883, 13.128], [6.516, 6.421, 7.323], [9.838, 9.988, 5.511], [6.753, 0.322, 2.408]], "Te": [[2.344, 4.641, 8.27], [11.425, 9.411, 14.037], [9.385, 12.404, 11.51], [13.656, 7.063, 8.711], [3.574, 5.025, 4.229], [7.584, 10.601, 0.508], [4.725, 11.623, 10.88], [13.804, 0.299, 1.506], [10.731, 12.085, 7.127], [9.219, 3.781, 7.306], [7.274, 13.565, 8.47], [12.678, 1.377, 6.286], [10.661, 3.074, 3.025], [4.204, 9.973, 1.211], [0.695, 5.203, 1.144], [12.869, 8.141, 5.816], [0.362, 11.67, 1.161], [5.992, 5.276, 9.652], [10.169, 0.487, 9.328], [2.001, 8.358, 3.773], [8.844, 7.7, 7.634], [13.075, 4.282, 3.993], [1.766, 14.2, 12.48], [11.687, 3.345, 13.944], [14.31, 12.197, 5.029], [7.346, 11.201, 5.548], [6.386, 3.098, 2.182], [14.301, 7.781, 12.414], [7.755, 8.579, 11.575], [1.544, 1.724, 5.364], [9.622, 14.506, 0.986], [3.695, 8.12, 10.977], [8.655, 0.295, 4.96], [13.652, 2.999, 10.316], [3.357, 13.282, 7.565], [10.661, 5.936, 10.982], [2.642, 4.135, 12.097], [5.262, 2.345, 6.839], [12.385, 10.041, 10.333], [9.771, 6.491, 4.403], [9.055, 6.112, 0.278], [6.484, 7.528, 3.433], [8.106, 2.589, 12.423], [12.97, 8.398, 2.795], [5.814, 14.216, 14.354], [1.591, 9.894, 7.782], [4.422, 13.653, 3.554], [4.667, 1.406, 10.763], [1.505, 9.881, 11.765], [5.675, 6.434, 14.086], [10.805, 11.467, 3.234], [12.375, 14.437, 12.422], [14.46, 13.341, 9.061], [2.529, 2.024, 1.344], [4.648, 8.302, 7.279]]}}, "notes_on_the_results": {"why_null": "Values of youngs_modulus_gpa, bulk_modulus_gpa and shear_modulus_gpa that aren't known to be sound are left out."}, "run_times": ["melt and quench on a learned NEP in LAMMPS, and an anneal on PET-MAD-S 1.6, 6 runs (100 atoms): 1,172 to 1,862 s each on 4 vCPUs (AMD EPYC).", "r²SCAN+rVV10 relaxation in our DFT code, 6 runs (100 atoms): 55 to 190 s each on 8 vCPUs (AMD EPYC).", "r²SCAN optical spectrum and HSE06 levels in our DFT code, 6 runs (100 atoms): 112 to 236 s each on 16 vCPUs (AMD EPYC)."]}